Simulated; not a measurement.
{"formula": "PrIn2Cl5", "space_group": "Pnma", "property": "orbital make-up of the electronic states", "method": {"name": "r²SCAN+rVV10, with Löwdin's projections of the states", "program": "our DFT code", "known_error": "In our tests on 61 crystals, our DFT code and VASP agreed within 0.05 eV on a centre and 1 point on a share nine times in ten, but another choice of orbitals often changes a share by 10 to 60% of itself, and typically moves a centre by 0.1 eV, or by 0.3 for an early metal's d and 0.7 for a metal's p."}, "notes": ["Our DFT code projects the states on free atoms' orbitals, made orthogonal by Löwdin's method, and our own script averages over energy, so counts and shares are approximate.", "A shell's centre is the mean energy of the middle 80% of its filled states, over all its element's atoms, and its marks are the means around their 10% and 90% points. Its count includes its share of the bonds, so a formally empty shell has one too.", "Energies are from the valence-band top, and states are counted down to −17 eV. A shell may have gaps between its marks, so its centre is a mean and needn't be a level. Weight in a distant band can pull a mark far out, and the centre too.", "The shares of the highest filled and the lowest empty state are means over any states that are degenerate with them. Those within 0.3 eV can differ, since a flatter band nearby can outweigh that state.", "The rest of the states lies in shells that aren't named, such as most elements' outer s, or in no orbital, as between the atoms. Most metals' empty p shells aren't projected on, so their neighbours' counts and shares take in part of that weight.", "The d shell of Pr is wide enough to take in part of the neighbours' states, so its weight in the filled states can be too high.", "These states are calculated without spin–orbit coupling, which would split In 5p.", "The remaining notes are on the crystal's structure and ground state.", "Pr is calculated as trivalent, with its 4f electrons held in the core, so their moment and levels are left out. Its PAW file is pslibrary's, regenerated with an added f projector that was set by agreement with VASP.", "The gap in r²SCAN+rVV10 is usually too narrow, but the 4f levels that are left out, above all Pr's and Tb's, can really lie inside a wide gap, and make the real one narrower still."], "values": {"filled_shells": {"Pr 5d": {"electrons_per_atom": 1.6, "centre_eV": null, "lower_mark_eV": null, "upper_mark_eV": -2.7}, "In 5s": {"electrons_per_atom": 1.9, "centre_eV": -2.35, "lower_mark_eV": -5.2, "upper_mark_eV": -0.6}, "In 5p": {"electrons_per_atom": 0.8, "centre_eV": null, "lower_mark_eV": null, "upper_mark_eV": -2.5}, "Cl 3p": {"electrons_per_atom": 5.4, "centre_eV": -3.37, "lower_mark_eV": -4.7, "upper_mark_eV": -2.2}}, "shares_within_0.3_eV_of_the_valence_band_top_percent": {"In 5s": 56, "Cl 3p": 41, "In 5p": 1, "Pr 5d": 1, "the rest": 1}, "shares_within_0.3_eV_of_the_conduction_band_bottom_percent": {"Pr 5d": 48, "In 5p": 38, "Cl 3p": 6, "the rest": 8}, "shares_of_the_highest_filled_state_percent": {"In 5s": 55, "Cl 3p": 44, "the rest": 1}, "shares_of_the_lowest_empty_state_percent": {"In 5p": 61, "Pr 5d": 22, "Cl 3p": 3, "In 5s": 1, "the rest": 13}}, "structure": {"cell": {"a": 12.559, "b": 8.832, "c": 7.991}, "sites": [["Pr", "4c", 0.0067, 0.25, 0.0785], ["In", "8d", 0.1703, 0.0091, 0.5572], ["Cl", "4c", 0.0038, 0.25, 0.4306], ["Cl", "4c", 0.1913, 0.25, 0.8875], ["Cl", "4c", 0.2884, 0.25, 0.3415], ["Cl", "8d", 0.0738, 0.5457, 0.1719]], "relaxed_in": "r²SCAN+rVV10", "starting_structure": "a calculated one from the Materials Project"}, "ground_state": {"method": "r²SCAN+rVV10", "program": "our DFT code", "energy_above_hull_meV_per_atom": 12, "magnetic_order_without_4f_moments": "none"}, "notes_on_the_results": {"notes": ["Part of Pr 5d lies far down, among the s bands, which pull its lower mark down to −15.4 eV, and can pull its centre too, which comes out at −5.17 eV, so neither is given as a value.", "Part of In 5p lies far down, among the s bands, which pull its lower mark down to −15.4 eV, and can pull its centre too, which comes out at −5.79 eV, so neither is given as a value."]}, "run_times": {"this_property": ["Our DFT code, r²SCAN+rVV10 single point with density of states (32 atoms, 36 k-points, 245-point k-mesh for the density of states): 93 s on 16 vCPUs (AMD EPYC)."]}}